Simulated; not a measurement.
{"molecule": "Zr(NH2)2(NMe2)2", "what": "The cross section and rate for the ionisation of diamidobis(dimethylamido)zirconium by electrons, with its polarisability, in the gas", "formula": "C4H16N4Zr", "ligands": {"NH2": "amido", "NMe2": "dimethylamido"}, "about": "Each species is calculated as one molecule in vacuum, in its lowest form found. Molecules are chosen to fill series, and some have never been made.", "series": ["The ions of M(NH2)2(NMe2)2, in the gas", "The ions of Zr(NMe2)2X2, in the gas", "The ions of Zr(NH2)ₙ(NMe2)2, in the gas", "The ions of Zr(NH2)₄₋ₙ(NMe2)ₙ, in the gas", "The ions of Zr(NH2)2(NMe2)ₙ, in the gas"], "method": {"structure": "The lowest form found of the neutral, a singlet, from starts that the learned potential OrbMol-v2 proposed. It was relaxed in ωB97X-D3(BJ), in PySCF.", "cross_section": "The binary-encounter-Bethe (BEB) model of Kim and Rudd (Phys. Rev. A 50, 3954), a formula with no fitted constant, on the binding and kinetic energies of Hartree–Fock orbitals from PySCF 2.15.1. Those are in def2-TZVP. The level with the largest share (82%) of the orbital that ωB97X-D3(BJ)'s ion lacks is moved to ωB97M-V's vertical ionisation energy, as is any that lies above that, and the others keep Hartree–Fock's energies, which are often too deep. The rates depend strongly on those levels, so they're rougher than the peak. It's the total over all the ions that a collision gives, but leaves out excitation followed by autoionisation. Orbitals of like energies are listed together. Atoms beyond Ne have that basis uncontracted, and SBKJC core potentials, after Huo and Kim (Chem. Phys. Lett. 319, 576). Ionisation from those cores is left out.", "on_G₀W₀'s_levels": "The same sum, on ωB97X-D3(BJ)'s orbitals in that basis, with their binding energies from PySCF's G₀W₀ (density-fitted, by analytic continuation), and with no level moved. Each estimates a band of the photoelectron spectrum, without spin–orbit coupling, though beyond about 20 eV a real band often breaks up into satellites. Levels that DFT puts deeper than 40 eV only keep DFT's energies, and are marked so. A level's make-up is Löwdin's, in the free atoms' orbitals.", "dipole_and_polarisability": "ωB97M-V without its VV10 term, in PySCF, with all electrons in x2c-TZVPPall and diffuse functions. The polarisability is the electronic part alone, from the dipole in small static fields."}, "checks_against_measurements": ["On 1 measured peak cross section of a transition metal's compound, BEB on Hartree–Fock's levels is off by 0.30 Å² (2.0%), but that is too few to judge. BEB on G₀W₀'s levels is off by 9.7%.", "The rates, and the cross sections away from the peak, aren't checked.", "On 23 measured first photoelectron bands of transition metals' compounds (mostly closed shells), G₀W₀ is off by a mean of 0.25 eV (2.6%) and at most 0.7 eV, which passes the limit of 5% that was set beforehand. Their deeper levels aren't checked.", "On 16 measured polarisabilities (of hydrides, halides, three metallocenes and OsO4), ωB97M-V is off by a mean of 0.31 Å³ (3.6%), which passes the limit of 6% that was set beforehand, as do its trends. It had no case like this one, so this counts as unchecked."], "vertical_ionisation_energy_eV": {"ωB97M-V": 7.81, "PBE0-D3(BJ)": 7.45, "r²SCAN-D4": 7.17, "B2GP-PLYP-D3(BJ)": 7.79}, "Hartree–Fock_orbitals_[binding_eV,kinetic_eV,electrons]": [[9.0, 40.0, 2, "moved to the ionisation energy"], [9.3, 39.4, 2], [10.0, 38.8, 2], [10.5, 37.1, 2], [12.2, 41.8, 4], [13.8, 35.2, 4], [13.8, 40.8, 4], [14.5, 27.3, 4], [16.1, 33.7, 4], [16.6, 29.4, 8], [16.6, 32.6, 2], [17.0, 28.0, 2], [22.1, 39.9, 4], [25.7, 36.7, 4], [29.1, 50.1, 4], [31.6, 47.1, 4], [40.9, 40.3, 6], [68.1, 27.7, 2], [306.0, 436.0, 8], [422.0, 601.9, 8]], "BEB_cross_section_Å²": {"8 eV": 0.038, "10 eV": 0.567, "12 eV": 1.65, "15 eV": 3.89, "20 eV": 9.09, "30 eV": 16.8, "50 eV": 23.5, "70 eV": 25.1, "100 eV": 24.6, "200 eV": 19.7, "500 eV": 11.6, "1000 eV": 7.07}, "its_peak": {"eV": 76, "Å²": 25.1}, "BEB_rate_coefficient_for_Maxwellian_electrons_m³_per_s": {"kT = 2 eV": {"value": 9e-16, "with_the_methods'_highest_and_lowest_ionisation_energies": [9e-16, 1.2e-15]}, "kT = 3 eV": {"value": 6e-15, "with_the_methods'_highest_and_lowest_ionisation_energies": [6e-15, 6.9e-15]}, "kT = 5 eV": {"value": 3.5e-14, "with_the_methods'_highest_and_lowest_ionisation_energies": [3.5e-14, 3.7e-14]}, "kT = 10 eV": {"value": 1.7e-13, "with_the_methods'_highest_and_lowest_ionisation_energies": [1.7e-13, 1.8e-13]}}, "on_G₀W₀'s_levels": {"G₀W₀_levels_[binding_eV,kinetic_eV,electrons,make-up]": [[8.0, 41.2, 2, "73% N 2p"], [8.3, 40.5, 2, "69% N 2p"], [8.8, 39.9, 2, "89% N 2p"], [9.3, 38.0, 2, "81% N 2p"], [10.9, 43.4, 4, "45% N 2p"], [12.2, 43.5, 4, "67% N 2p"], [12.9, 34.1, 4, "50% C 2p, 32% H 1s"], [13.7, 28.0, 4, "59% C 2p, 38% H 1s"], [14.9, 34.7, 4, "47% C 2p, 29% N 2p"], [15.3, 29.8, 6, "38% C 2p, 30% N 2p"], [15.4, 31.9, 4, "43% N 2p, 28% H 1s"], [15.6, 28.0, 2, "47% C 2p, 24% H 1s"], [19.6, 40.9, 4, "32% H 1s, 23% C 2p"], [22.7, 37.9, 4, "48% C 2s, 31% H 1s"], [25.0, 50.8, 4, "60% N 2s, 30% H 1s"], [26.8, 47.7, 4, "40% N 2s, 28% C 2s"], [35.8, 40.2, 6, "94% Zr 4p"], [59.7, 27.8, 2, "95% Zr 4s", "DFT's"], [280.0, 435.5, 8, "99% C 1s", "DFT's"], [390.9, 601.4, 8, "100% N 1s", "DFT's"]], "BEB_cross_section_Å²": {"10 eV": 0.957, "12 eV": 2.47, "15 eV": 5.53, "20 eV": 11.9, "30 eV": 20.6, "50 eV": 27.6, "70 eV": 29.1, "100 eV": 28.2, "200 eV": 22.3, "500 eV": 13.0, "1000 eV": 7.9}, "its_peak": {"eV": 72, "Å²": 29.1}, "BEB_rate_coefficient_for_Maxwellian_electrons_m³_per_s": {"kT = 2 eV": 1.3e-15, "kT = 3 eV": 8.4e-15, "kT = 5 eV": 4.6e-14, "kT = 10 eV": 2.2e-13}, "agreement": "Its first level, at 8.05 eV, is 3% above ωB97M-V's vertical ionisation energy. Its peak is 16% above that on Hartree–Fock's levels, and its rate at kT = 3 eV is 40% above theirs."}, "in_ωB97M-V": {"dipole_moment_D": 0.42, "mean_polarisability_Å³": 20.1}, "atoms_in_ωB97X-D3(BJ)_Å": "Zr 0.000 0.000 0.000; N -0.292 -0.312 -2.015; H -1.188 -0.319 -2.486; H 0.416 -0.617 -2.670; N -1.705 -0.527 1.044; H -2.365 0.129 1.442; H -2.005 -1.461 1.294; C 1.364 -2.543 0.499; N 1.611 -1.116 0.563; C 2.916 -0.774 1.080; H 0.359 -2.745 0.080; H 1.403 -3.023 1.497; H 2.090 -3.064 -0.156; H 3.069 -1.162 2.108; H 3.040 0.320 1.111; H 3.730 -1.186 0.451; C 0.481 3.148 -0.476; N 0.386 1.963 0.345; C 0.626 2.205 1.756; H 0.292 2.893 -1.529; H 1.486 3.611 -0.411; H -0.254 3.919 -0.172; H -0.104 2.917 2.190; H 0.539 1.264 2.334; H 1.642 2.606 1.945", "run_times": ["ωB97X-D3(BJ) relaxations of a neutral species, with its vibrations, and its single points in four functionals and with spin–orbit coupling, and its ions at that structure, its Hartree–Fock orbitals and its dipole in small fields, in PySCF (25 atoms): 1,092 s on 16 vCPUs (AMD EPYC).", "ωB97X-D3(BJ) single points of a neutral and its cation, with the neutral's Hartree–Fock orbitals and G0W0 levels, in PySCF (25 atoms): 237 s on 16 vCPUs (Intel Xeon)."]}